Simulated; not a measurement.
{"film": "amorphous Ga–Zn oxide (Ga:Zn = 2:1)", "defect": "an oxygen vacancy", "method": "Plane-wave PAW DFT in VASP 6.6.1, with the potentials In_d, Ga_d_GW, Zn, O and H, at 450 eV, in a periodic amorphous cell of about 72 metal atoms, made self-consistent at the one k-point (¼, ¼, ¼). Each run begins with a rough one in PBEsol, which in a charged cell gives a BRMIX warning, as it starts from neutral atoms. Every run is a single point at a structure that r²SCAN relaxed in our DFT code, in a cell that a learned potential had quenched. A defect's structure is a minimum from a search about one site. It needn't be the lowest there, nor its charge the stable one. The cell has one defect for about 100 O, and a uniform background cancels any charge. Its O are matched to the perfect film's by the least movement, which also names any vacant site, and a distance from the defect is from the nearest of that site and its H. r²SCAN and LAK are meta-GGAs, and HSE06 is a screened hybrid. A shift is a core electron's binding energy, as XPS sees it, less its element's mean in the perfect cell. An initial-state shift has no hole, and is that of the depth of r²SCAN's 1s level, for the metals too. A shift with the hole comes from the cost in total energy of taking an electron from one atom's O 1s, In 3d, Ga 2p or Zn 2p shell and out of the cell, while the valence electrons relax, without spin, and the atoms and the other core electrons are held. That cost less the 1s level's depth is set against its mean over eight O, or two atoms of that metal, drawn at random from the perfect cell, and the difference is added to the initial-state shift. A defect's cell is aligned with the perfect one on the levels of the half of the atoms that lie furthest from the defect. The atoms described are any hydroxyl's O, the nearest metal to any H on metal and, where electrons are trapped, the nearby metal or pair of metals whose spheres gain most s electrons in r²SCAN. Beside an H, those must also match the metals that hold the electrons in our DFT code. If that leaves no O or no metal, the most changed one is added, which is that within 4 Å whose 1s level the defect moves most, up or down. In, Ga and Zn count as bonded to O within 2.65, 2.35 and 2.5 Å, and to H within 2.45, 2.2 and 2.25, and H to O within 1.3.", "film's_making": "The film is modelled by 8 cubic, periodic and stoichiometric cells of 168 atoms, with no surface and no hydrogen of their own. A learned potential cooled each from a melt, at 10 K/ps from 1,900 to 700 K, at no pressure. r²SCAN relaxed the cells to zero pressure, though a cube keeps a shear stress of about 1 GPa, and aged them: it put a vacancy (neutral, and +2) or a proton at each O, or a hydride beside each metal atom, relaxed, undid that and relaxed again, and kept any form that was over 0.04 eV lower with no O–O or metal–metal bond. A wider search can still find lower ones. A sputtered or ALD film isn't made so, and its structure may differ.", "known_errors": "An initial-state shift can have the wrong sign beside a defect: in our first 450 or so defects, r²SCAN's hole added 0.4 to 1.0 eV at a hydroxyl, and took 0.3 to 1.0 eV from a metal with trapped electrons, 0.2 ± 0.1 from a hydride's metal and 0.1 ± 0.2 from an O beside a vacancy. Beside a charged defect that was alone, with no free carriers, the shifts would be roughly 0.2 eV higher for each positive charge and lower for each negative one, which can be 100% of them, and that isn't added. The few drawn atoms leave the zero of the shifts with a hole unsure by about 0.04 eV, or 8% of a shift of 0.5 eV. In five defects' cells, a cutoff of 600 eV or four k-points moved r²SCAN's shifts by at most 0.01 eV, or 2% of their mean size. Between gases, such shifts were within about 5% of those of PySCF with all electrons, though each metal had only two or three gases. No larger cell was tried, and no second code has repeated a film.", "lab_check": "Against hydroxyls' measured O 1s shifts in eight crystalline hydroxides and oxyhydroxides, r²SCAN's were 14% (0.16 eV) off on average, mostly too small, which passes our bar of 25%. LAK's and HSE06's were 12% off. In amorphous InGaZnO₄, ZnGa₂O₄ and ZnAl₂O₄, seven separations of O 1s from a metal's line, less the same in that metal's own oxide, were 92% (0.23 eV) off in r²SCAN, which misses that bar, though the sources themselves scatter by 0.1 to 0.3 eV. The shifts of metal–metal bonds in GaSe and InSe had the right sign and were 33% too small, but are too few for a test. No shift at a vacancy or a hydride was checked.", "series": "XPS shifts: oxygen vacancies in amorphous Ga–Zn oxide (Ga:Zn = 2:1)", "cell": {"name": "cell 4, site 161", "atoms_with_no_defect": "Ga48 Zn24 O96", "side_Å": 12.8, "film's_density_g/cm³": 5.08}, "charge": "+2", "metals_about_the_vacant_site_in_the_perfect_film": "Ga2Zn", "atoms_within_4_Å_of_the_defect_or_described_below,_by_their_numbers_in_this_cell,_xyz_in_Å": "the vacant site: 0.00 0.00 0.00; O 80: -0.86 1.11 -0.93; Ga 42: -1.21 -0.72 -1.35; Ga 30: 0.15 1.09 2.12; O 121: 1.93 0.69 1.51; O 145: -1.16 -2.32 -0.46; O 86: -0.80 -0.43 2.67; Zn 66: 2.64 -1.03 0.52; Ga 39: -1.47 2.67 -0.02; O 78: -0.93 2.48 1.73; O 74: -0.18 -1.23 -2.91; O 132: 2.04 0.45 -2.52; O 149: 1.73 -2.83 0.65; O 111: -2.58 -0.28 -2.56; Zn 56: -1.88 1.56 -2.73; Zn 55: 2.66 2.49 0.64; O 95: 3.00 -1.76 -1.41; Ga 6: 0.67 0.24 -3.72; Ga 45: -1.57 -3.28 1.14; Ga 23: 0.18 -1.94 3.37", "about_this_form": ["The film doesn't go back once this defect is undone, so its changes include a lasting rearrangement."], "atoms": [{"line": "O 1s of atom 121", "is": "the most changed O within 4 Å", "neighbours_(and_how_many_O_each_metal_has)": "Ga at 1.93 Å (4 O), Ga at 2.01 Å (4 O), Zn at 2.10 Å (4 O), Zn at 2.12 Å (4 O)", "from_the_defect_Å": 2.54, "in_the_perfect_film": "Ga at 1.99 Å (5 O), Zn at 1.99 Å (4 O), Ga at 2.02 Å (5 O), Zn at 2.13 Å (4 O)", "moved_from_there_Å": 0.39, "initial-state_shift_in_r²SCAN_eV": 1.41, "of_which_the_change_from_the_perfect_film_eV": 0.91, "shift_with_the_hole_eV": {"r²SCAN": 1.11, "LAK": 1.13, "HSE06": 1.17}}, {"line": "Ga 2p of atom 30", "is": "the most changed metal within 4 Å", "neighbours": "O at 1.80, 1.85, 1.88 and 1.93 Å; nearest metal Ga at 2.76 Å", "from_the_defect_Å": 2.39, "in_the_perfect_film": "O at 1.85, 1.95, 1.95, 1.95 and 2.02 Å; nearest metal Ga at 2.97 Å", "moved_from_there_Å": 0.45, "initial-state_shift_in_r²SCAN_eV": 0.66, "of_which_the_change_from_the_perfect_film_eV": 0.63, "shift_with_the_hole_eV": {"r²SCAN": 0.65, "LAK": 0.66, "HSE06": 0.7}}], "other_atoms_within_4_Å": {"columns": "the atom (and its neighbours), its distance from the defect in Å, its initial-state shift in r²SCAN, and the change in that from the perfect film, in eV", "rows": ["O 80 (Ga2Zn) 1.69 0.28 0.39", "Ga 42 (4 O) 1.95 0.61 0.38", "O 145 (Ga3) 2.63 0.28 0.29", "O 86 (Ga3) 2.82 0.99 0.62", "Zn 66 (4 O) 2.88 0.87 0.46", "Ga 39 (4 O) 3.05 0.23 0.42", "O 78 (Ga2Zn) 3.16 0.22 0.48", "O 74 (Ga3) 3.17 0.37 -0.17", "O 132 (Ga2Zn) 3.27 -0.09 -0.06", "O 149 (Ga2Zn, was Ga2) 3.38 0.20 0.86", "O 111 (Ga2Zn) 3.64 -0.09 -0.21", "Zn 56 (4 O) 3.67 -0.10 0.51", "Zn 55 (4 O) 3.70 0.34 0.28", "O 95 (GaZn3) 3.75 -0.04 -0.41", "Ga 6 (4 O) 3.79 0.09 -0.23", "Ga 45 (4 O) 3.81 0.16 0.03", "Ga 23 (4 O) 3.89 0.58 0.21"]}, "initial-state_shifts_in_r²SCAN_of_the_cell's_95_O": {"mean_change_from_the_perfect_film_of_the_10_within_4_Å_eV": 0.27, "greatest_eV": {"here": 1.41, "at_the_same_sites_in_the_perfect_film": 1.01}, "number_over_+0.8_eV": {"here": 2, "at_the_same_sites_in_the_perfect_film": 1}}, "rough_addition_to_the_shifts_beside_the_defect_if_it_were_alone,_with_no_background_or_free_carriers,_as_a_point_charge_in_the_film's_calculated_static_permittivity_eV": 0.5, "mean_seconds_for_one_hole_on_16_vCPUs,_with_the_last_two_starting_from_r²SCAN's_orbitals": {"the start in PBEsol": 290, "r²SCAN": 368, "LAK": 422, "HSE06": 3972}, "run_times": ["r²SCAN ground state, with core levels and field gradients, in VASP, 2 runs (167 to 168 atoms): 762 to 847 s each on 16 vCPUs (AMD EPYC).", "single points with a core hole in r²SCAN, then LAK, then HSE06, in VASP, 2 runs (167 atoms): 4,550 to 5,557 s each on 16 vCPUs (AMD EPYC).", "LAK ground state, with core levels and field gradients, in VASP (167 atoms): 558 s on 16 vCPUs (AMD EPYC).", "HSE06 ground state, with core levels and field gradients, in VASP (167 atoms): 3,076 s on 16 vCPUs (AMD EPYC)."]}